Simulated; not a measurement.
{"formula": "Mg3MoO6", "space_group": "R3", "property": "refractive index and optical absorption", "method": {"name": "r²SCAN by independent particles, moved to HSE06's gap, without excitons, local fields, phonons or spin–orbit coupling", "program": "dft", "known_error": "In our tests on 54 crystals with direct gaps over 1.2 eV, it missed the refractive index measured below the gap by 3% on average, while Abbe numbers were about a quarter too high, and absorption near the edge was often only half the measured."}, "notes": ["The onsets share the error of HSE06's gap. In our tests on 25 oxides of early transition metals to which it gave 2 to 4 eV, HSE06 missed the measured gap, mostly an edge of absorption, by 0.4 eV on average, and was usually too wide.", "Coordinates of k are in the reciprocal axes of the conventional cell.", "The remaining notes are on the crystal's structure and ground state.", "The gap in r²SCAN is typically 20 to 30% too narrow, by our tests."], "structure": {"cell": {"a": 5.125, "c": 13.8}, "sites": [["Mg", "3a", 0, 0, 0], ["Mg", "3a", 0, 0, 0.2163], ["Mg", "3a", 0, 0, 0.505], ["Mo", "3a", 0, 0, 0.7085], ["O", "9b", 0.034, 0.3337, 0.7737], ["O", "9b", 0.0453, 0.6736, 0.2799]], "relaxed_in": "r²SCAN", "starting_structure": "a calculated one from the Alexandria database"}, "values": {"refractive_index_at_long_wavelengths": 2.11, "electronic_permittivity": 4.47, "refractive_index_at_589_nm": 2.2, "refractive_index_at_589_nm_by_polarisation": {"across c": 2.21, "along c": 2.18}, "birefringence_at_long_wavelengths": 0.025, "birefringence_at_589_nm": 0.029, "abbe_number": 17, "onset_of_direct_absorption_at_1_per_μm_eV": 4.02, "onset_above_band_gap_eV": 0.17, "onset_of_direct_absorption_at_10_per_μm_eV": 4.09, "direct_absorption_at_589_nm_per_μm": 0, "efficiency_of_an_ideal_solar_cell_0.5_μm_thick_by_direct_absorption_percent": 0.0}, "ground_state": {"method": "r²SCAN", "program": "dft", "energy_above_hull_meV_per_atom": 44, "magnetic_order": "none"}, "notes_on_the_results": {"notes": ["Every transition is moved up by 1.04 eV, which makes the least direct gap 4.02 eV, as in HSE06. The band gap in HSE06 is 3.85 eV, and without phonons nothing is absorbed between the two.", "The transition across r²SCAN's least direct gap, at a point near k = (0, 0, 0.25), is weak: its Kane energy 2|p|²/m is 0.25 eV, as a mean over polarisations (0.38 across c and 0.00 along c). No transition at that point up to 3.0 eV higher has a mean Kane energy of 1 eV. But absorption is strong just above that gap, so the transition across the least direct gap doesn't describe the edge.", "The polarisations' onsets lie close together: their spread, from where one reaches 1 per μm to where all do, is 0.03 eV.", "Up to 11 eV, the mean ε₂, smoothed, has peaks of 4.5 at 4.4 eV, 7.7 at 5.0 eV, 6.1 at 5.6 eV and 7.7 at 9.5 eV."]}, "run_times": {"this_property": ["HSE06 single point with band energies (10 atoms, 98 k-points, bands at 5 k-points): 13 s on 16 vCPUs (AMD EPYC).", "r²SCAN single point with independent-particle optics, 2 runs (10 atoms, 196 k-points): 10 s (1 k-point for the optics, 20 empty bands) and 1.9 min (31 empty bands) on 4 vCPUs (Intel Xeon).", "Together these used 12 vCPU-minutes."]}}